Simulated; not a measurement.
{"formula": "TlNd(SeO4)2", "space_group": "C2/m", "property": "effective masses", "method": {"name": "r²SCAN without spin–orbit coupling or phonons, as the bare bands' conductivity masses, averaged over each edge's carriers at 300 K", "program": "Our DFT code and BoltzTraP2 26.3.1", "known_error": "We have no test with 4f electrons in the core, and in our tests against HSE06 with spin–orbit coupling, r²SCAN's mean masses were 8% off for the electrons of 12 semiconductors and 13% off for the holes of nine, which were mostly too light."}, "notes": ["A carrier's mass is the harmonic mean over directions.", "The distance to the next band is the least at one k-point, among the states within 0.1 eV of the edge.", "Spin–orbit coupling on its heavy atoms can change the masses markedly.", "Real 4f levels, which are left out, can lie within the gap, and then take the place of a band edge.", "Coordinates of k are in the reciprocal axes of the conventional cell.", "The remaining notes are on the crystal's structure and ground state.", "Nd is calculated as trivalent, with its 4f electrons held in the core, so their moment and levels are left out. Its PAW file is pslibrary's, regenerated with an added f projector that was set by agreement with VASP.", "The gap in r²SCAN is usually too narrow, but the 4f levels that are left out, above all Pr's and Tb's, can really lie inside a wide gap, and make the real one narrower still.", "The ground state's values with spin–orbit coupling are our DFT code's without it, plus the changes that VASP finds in r²SCAN, since our DFT code can't add it with our PAW files that hold 4f electrons in the core."], "structure": {"cell": {"a": 9.051, "b": 5.863, "c": 8.584, "beta": 92.77}, "sites": [["Tl", "2a", 0, 0, 0], ["Nd", "2c", 0, 0, 0.5], ["Se", "4i", 0.3739, 0, 0.7264], ["O", "4i", 0.25, 0, 0.5787], ["O", "4i", 0.3046, 0, 0.8962], ["O", "8j", 0.0219, 0.2712, 0.2967]], "relaxed_in": "r²SCAN", "starting_structure": "a calculated one from the Alexandria database"}, "values": {"electron_mass_mₑ": 0.85, "electron_masses_by_direction_mₑ": {"along b": 0.57, "at 21° from [10−1]": 0.86, "at 22° from the normal to the ab plane": 1.6}, "electron_density_of_states_mass_mₑ": 0.89, "effective_density_of_conduction_states_at_300_K_per_cm3": 2.1e+19, "conduction_bottom_at": "zone-boundary point k = (1, 0, −0.5)", "distance_to_the_next_conduction_band_eV": 0.95, "hole_mass_mₑ": 2.7, "hole_masses_by_direction_mₑ": {"at 19° from [10−1]": 1.6, "along b": 3.2, "at 16° from [101]": 6.1}, "hole_density_of_states_mass_mₑ": 4.0, "effective_density_of_valence_states_at_300_K_per_cm3": 2e+20, "valence_top_at": "zone-boundary point k = (0.5, 0.5, −0.5)", "distance_to_the_next_valence_band_eV": 0.33}, "ground_state": {"method": "r²SCAN", "program": "our DFT code", "energy_above_hull_meV_per_atom": 1, "magnetic_order_without_4f_moments": "none"}, "run_times": {"this_property": ["Our DFT code, r²SCAN single point with band energies, 5 runs (12 atoms, 48 k-points): from 9 s (bands at 78 k-points) to 35 s (bands at 320 k-points) on 16 vCPUs (Intel Xeon), summing to 2.0 min.", "BoltzTraP2, band interpolation and Boltzmann transport (12 atoms, 5 bands, 593 irreducible k-points): 6 s on 4 vCPUs (AMD EPYC).", "Together these used 32 vCPU-minutes."]}}